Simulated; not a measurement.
{"step": "CH3CH2OH* → CH3CHOH* + H*", "covered_by": "PhMe*, 2 in the cell, or 1.1 a nm²", "abbreviations": {"PhMe": "toluene, C7H8"}, "face": "Mo(110)", "about": "Part of a network of reactions for the thermal atomic layer deposition of Mo on itself. The slab was cut from the crystal at rev-vdW-DF2's lattice (a = 3.149 Å), and is 6.7 Å thick, with its lowest 50% of atoms held. In rev-vdW-DF2's tests of this slab with Cl, CO and an adatom, a finer k-mesh than the energies' moved an energy of adsorption by up to 0.03 eV (1.5%), a wider cell (where the site was the same) by 0.02 eV (0.8%), and more held layers by 0.02 eV (0.9%), where the percentages are of those energies' mean size. ", "method": "Plane-wave PAW DFT in our DFT code. rev-vdW-DF2 made the structures and vibrations, from starts that learned potentials proposed, and r²SCAN+rVV10, optB88-vdW and RPBE are single points on those structures. optB88-vdW is close kin to rev-vdW-DF2, so their agreement shows little. RPBE has no dispersion, so it binds large fragments too weakly, to the slab and to each other. A star marks what is adsorbed. Energies are electronic, with no zero-point energy unless they say so. PET-MAD ran with D3 dispersion. The slab is Mo100, with its lowest 50 atoms held, in a cell of 1.75 nm² by 25 Å, with a dipole correction. Its k-mesh is 2×2 shifted for structures and 3×3 for energies, which are extrapolated from a Gaussian smearing of 0.2 eV. Each energy had a search for lower electronic states. rev-vdW-DF2's also tested for a magnet, and the other methods have spin only where it found one. In a bond or a structure the slab's atoms are marked (s) and the layer's (l), and z is from the slab's highest atom under the layer alone. Atoms count as bonded within 1.22 times the sum of their covalent radii plus 0.1 Å, and hollows of different stacking aren't told apart. Wavenumbers are with the slab held still, so by the reduced mass the stretch of a bond to one of its atoms is too low, by up to about half where that atom is much the lighter. The layer is held still too, so the stretch of a heavy atom's bond to one of its light atoms can be several times too low. The layer's copies are spectators, and whatever the equation names is added to them. Every structure has that same count, which stay whole on the slab but are arranged anew, and its energy is taken against the layer alone, as its own search arranged it, which needn't be the lowest way. What is added can squeeze the spectators into the rest of a small cell, which can cost more than on a wide face at this coverage. Only a metal atom that is added, bare or in a complex, may bond to spectators, and not if one of its ligands is their like. Any other bond to one counts as another species, and so as another step. Whether such a layer would form, or last at a process's temperature, isn't tested here. Each reactant and product is at its lowest found, in a cell of its own with the whole layer.", "the_layer_alone_in_rev-vdW-DF2": {"copies_by_their_bonds": {"C to 1 Mo (×3); C to 2 Mo (×2); C to 3 Mo": 2}}, "search": "The learned potential PET-MAD began 18 scans and 40 guesses with the bonds half made, tried tops in 112 further arrangements of the spectators, and refined the lowest. DFT tried 3 of its lowest paths, and a lower one may exist. Moves between sites, of the spectators too, are taken to be faster than the step.", "known_errors": ["Against 15 barriers of small molecules on Ru, Rh, Ir and NiAl, derived from measurements (three are those of functionals that match molecular beams, one of them RPBE), the mean absolute error was 0.41 eV (46% of the mean size) in rev-vdW-DF2, 0.50 (55%) in r²SCAN+rVV10, 0.35 (39%) in optB88-vdW and 0.16 (18%) in RPBE. On average rev-vdW-DF2 put the 7 from the gas 0.56 eV (77%) too low, the 5 splittings on the surface 0.29 eV (31%) too low and the 3 recombinations 0.28 eV (22%) too high. In rev-vdW-DF2, 29 differences between them of over 0.2 eV (0.87 on average) were 58% off, and 86% had the right sign. So rev-vdW-DF2 missed our pass mark (0.2 eV and 25%, with differences under 50% off and 85% right in sign). RPBE met it. Trends between faces are barely tested. No measured case had a halogen, a precursor or a large ligand, or was on Mo or a silicide.", "That check is of clean faces. Among spectators only two values were checked, water's binding among O on Ru and CO's barrier to burning among O on Rh (with 0.44 of a layer, against the measured 0.5), and the mean absolute error was 0.18 eV (20% of the mean size) in rev-vdW-DF2, 0.33 (37%) in r²SCAN+rVV10, 0.18 (21%) in optB88-vdW and 0.27 (30%) in RPBE. These are too few for a pass.", "A lower arrangement may exist. A fragment that is no step's reactant has seldom had such a start.", "Of 161 random states and tops on covered faces, a search twice as long from another seed found one lower by over 0.1 eV for 29 (18%), by 1.12 eV at most, and only a higher one for 25. It found one for 1 of the 2 that had none.", "In 14 random cases with no spin in the narrower cells, VASP's r²SCAN+rVV10 gave the saddles' heights over their two ends within 0.008 eV of this program's on average (1.0% of their mean size), and 0.04 eV at worst."], "outcome": "The top is a saddle that was converged on DFT's forces, with a negative curvature along its mode. DFT relaxations from its two sides gave the structures before and after it. Those could stop at 0.05 eV/Å, so either may be a shelf and no true minimum.", "top_above_the_reactants_eV": {"covered": {"rev-vdW-DF2": 0.68, "r²SCAN+rVV10": 0.7, "optB88-vdW": 0.76, "RPBE": 0.84, "range": "0.16 eV, 21% of their mean size (0.08 eV without RPBE)"}, "clean": {"rev-vdW-DF2": 0.66, "r²SCAN+rVV10": 0.69, "optB88-vdW": 0.74, "RPBE": 0.78}}, "top_above_the_free_molecule_eV": {"covered": {"rev-vdW-DF2": -0.16, "r²SCAN+rVV10": -0.25, "optB88-vdW": -0.14, "RPBE": 0.75, "range": "1.00 eV, 308% of their mean size (0.11 eV without RPBE)", "signs": "differ, but only by RPBE's"}, "clean": {"rev-vdW-DF2": -0.27, "r²SCAN+rVV10": -0.38, "optB88-vdW": -0.22, "RPBE": 0.65}}, "top_above_the_products_eV": {"covered": {"rev-vdW-DF2": 1.18, "r²SCAN+rVV10": 1.3, "optB88-vdW": 1.17, "RPBE": 1.05, "range": "0.25 eV, 21% of their mean size (0.13 eV without RPBE)"}, "clean": {"rev-vdW-DF2": 1.12, "r²SCAN+rVV10": 1.24, "optB88-vdW": 1.12, "RPBE": 1.01}}, "reaction_energy_eV": {"covered": {"rev-vdW-DF2": -0.5, "r²SCAN+rVV10": -0.6, "optB88-vdW": -0.41, "RPBE": -0.21, "range": "0.39 eV, 91% of their mean size (0.19 eV without RPBE)", "signs": "agree"}, "clean": {"rev-vdW-DF2": -0.47, "r²SCAN+rVV10": -0.54, "optB88-vdW": -0.39, "RPBE": -0.23}}, "rise_of_the_top_from_the_clean_face_eV": {"rev-vdW-DF2": 0.11, "r²SCAN+rVV10": 0.14, "optB88-vdW": 0.09, "RPBE": 0.11, "range": "0.05 eV, 44% of their mean size (0.05 eV without RPBE)", "signs": "agree"}, "rates": {"about": "By transition-state theory, at kT/h over the highest in free energy of the top and the two sides, with no tunnelling, diffusion or count of equivalent paths. Where two fragments meet, a constant is per site, and is to be multiplied by both coverages. The adsorbate's atoms vibrate harmonically on a rigid slab, with imaginary modes and those under 50 cm⁻¹ raised to that, which understates the entropy of what is loosely bound. They leave out the layer's own vibrations and the entropy of its arrangements.", "°C": [200, 300, 400], "forward": {"rev-vdW-DF2_zero_point_change_to_the_top_eV": -0.18, "rev-vdW-DF2_prefactor_over_the_top_at_300_°C_per_s": "1.0e+12", "log10_rate_constant_per_s": {"rev-vdW-DF2": [6.6, 7.6, 8.3], "r²SCAN+rVV10": [6.4, 7.4, 8.2], "optB88-vdW": [5.7, 6.9, 7.7], "RPBE": [4.9, 6.2, 7.1], "range": [1.7, 1.4, 1.2], "range_without_RPBE": [0.9, 0.7, 0.6]}}, "backward": {"rev-vdW-DF2_zero_point_change_to_the_top_eV": 0.0, "rev-vdW-DF2_prefactor_over_the_top_at_300_°C_per_s": "1.4e+13", "log10_rate_constant_per_s": {"rev-vdW-DF2": [0.5, 2.8, 4.4], "r²SCAN+rVV10": [-0.7, 1.7, 3.5], "optB88-vdW": [0.6, 2.8, 4.4], "RPBE": [1.9, 3.9, 5.3], "range": [2.6, 2.2, 1.8], "range_without_RPBE": [1.3, 1.1, 0.9]}}, "from_the_gas": {"about": "Of an ideal gas that is trapped at every collision, and then either leaves or takes this step, on 15 sites a nm². It assumes a free way to where the path begins, which may be a ready hole in the layer, so the real chance may be orders of magnitude lower.", "collisions_per_site_and_s_at_10_Pa": [12000.0, 11000.0, 10000.0], "log10_chance_per_collision_if_the_way_in_is_free": {"rev-vdW-DF2": [-1.5, -1.9, -2.1], "r²SCAN+rVV10": [-0.6, -1.1, -1.5], "optB88-vdW": [-1.7, -2.1, -2.3], "RPBE": [-11.2, -9.9, -8.9], "range": [10.6, 8.8, 7.4], "range_without_RPBE": [1.1, 1.0, 0.8]}}}, "in_rev-vdW-DF2": {"apart": {"CH3CH2OH*": "O to 1 Mo", "CH3CHOH*": "C to 2 Mo; H to 1 Mo; O to 1 Mo", "H*": "H to 3 Mo"}, "along_the_path": {"before": {"eV_against_the_top_on_the_structures_mesh": -0.63, "parting_C5–H7_Å": 1.11, "bonded": "O to 1 Mo"}, "top": {"eV_against_the_top_on_the_structures_mesh": 0.0, "parting_C5–H7_Å": 1.49, "bonded": "C to 1 Mo; H to 1 Mo; O to 1 Mo"}, "after": {"eV_against_the_top_on_the_structures_mesh": -1.14, "parting_C5–H7_Å": 2.81, "bonded": "C to 2 Mo; H to 1 Mo; H to 3 Mo; O to 1 Mo"}}, "at_the_top": {"bonds_to_the_slab_Å": {"C5–Mo(s)": [2.41], "H7–Mo(s)": [1.83], "O8–Mo(s)": [2.3]}, "own_bonds_Å": {"C1–H2": 1.1, "C1–H3": 1.1, "C1–H4": 1.1, "C1–C5": 1.51, "C5–H6": 1.1, "C5–O8": 1.46, "O8–H9": 0.99}, "bader_charge_e": -0.42, "bader_charges_e": {"C1": 0.03, "H2": 0.02, "H3": 0.01, "H4": -0.0, "C5": 0.21, "H6": 0.04, "H7": -0.17, "O8": -1.08, "H9": 0.53}, "work_function_eV": {"the_layer_alone": 3.99, "with_it": 3.69}, "wavenumbers_cm-1": "1041i 82 105 141 203 233 261 349 451 471 704 785 884 1000 1039 1068 1204 1290 1348 1423 1433 1644 2910 2924 2977 3010 3359", "to_the_nearest_spectators_Å": ["O8–H(l) 3.30", "H9–H(l) 3.66"], "structure_Å": "C1 0.00 0.00 3.46; H2 -1.09 -0.15 3.51; H3 0.46 -0.39 4.38; H4 0.18 1.09 3.40; C5 0.54 -0.71 2.24; H6 0.32 -1.79 2.28; H7 0.11 0.34 1.29; O8 1.99 -0.63 2.15; H9 2.26 0.31 2.26; Mo(s) -0.18 -0.87 -0.06; Mo(s) 2.59 -0.93 -0.05; H(l) 5.11 -1.60 2.59; H(l) 5.35 2.27 2.52"}}, "notes": ["Some of the clean face's values are from a cell of another width."], "doubts": ["The barrier to getting through the layer from the gas has no estimate here, and may be what limits this step."], "run_times": ["a search for a fragment's layers with the learned potential PET-MAD (175 atoms): 1,630 s on 16 vCPUs (AMD EPYC).", "anneals by molecular dynamics, and relaxations with a learned potential, and not DFT (130 atoms): 56 s on one shared H100.", "relaxations with a learned potential, and not DFT (130 atoms): 2 s on one shared H100.", "rev-vdW-DF2 relaxation of a slab in our DFT code, 4 runs (130 atoms): 280 to 447 s each on 16 vCPUs (AMD EPYC).", "rev-vdW-DF2 single point on a slab in our DFT code, with a search for lower electronic states, 3 runs (130 to 139 atoms): 67 to 871 s each on 16 vCPUs (AMD EPYC, Intel Xeon).", "a search for a fragment's poses with the learned potential PET-MAD (109 atoms): 485 s on 16 vCPUs (AMD EPYC).", "a search for a step's saddles with the learned potential PET-MAD, 2 runs (109 to 139 atoms): 1,696 to 1,797 s each on 16 vCPUs (AMD EPYC, Intel Xeon).", "a search for a fragment's poses among spectators with the learned potential PET-MAD (139 atoms): 520 s on 16 vCPUs (AMD EPYC).", "rev-vdW-DF2 search for a saddle and its ends in our DFT code, with the learned potential PET-MAD choosing the steps (139 atoms): 2,113 s on 16 vCPUs (AMD EPYC).", "r²SCAN+rVV10 single point on a slab in our DFT code, with a search for lower electronic states, 2 runs (130 to 139 atoms): 292 to 367 s each on 16 vCPUs (AMD EPYC).", "optB88-vdW single point on a slab in our DFT code, with a search for lower electronic states, 2 runs (130 to 139 atoms): 108 to 140 s each on 16 vCPUs (AMD EPYC).", "RPBE single point on a slab in our DFT code, with a search for lower electronic states, 2 runs (130 to 139 atoms): 91 to 120 s each on 16 vCPUs (AMD EPYC, Intel Xeon).", "rev-vdW-DF2 force constants of an adsorbate by finite differences in our DFT code, 2 runs (139 atoms): 937 to 5,329 s each on 16 vCPUs (AMD EPYC, Intel Xeon)."]}